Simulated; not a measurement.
{"material": "amorphous SiO₂/largely crystalline HfO₂ with an oxide layer of 50% Ca and 50% Sn", "family": "dipole layers between amorphous silica and largely crystalline hafnia", "design": {"dopant": "Sn", "codopant": "Ca", "share": 50}, "added_cations_1e14_per_cm2": {"Ca": 3.63, "Sn": 3.63}, "method": "Learned potentials made this structure. NEP89 quenched the two films, and PET-MAD relaxed them, and then, with every mass set to 25 u, melted the middle of the stack at 5000 K, held it at 3200 K for 4.5 ps, cooled it to 1400 K in 9 ps and then to 100 K, and relaxed it. r²SCAN at 500 eV (PAW, Γ point, dipole correction) then relaxed it for up to 12 steps, towards 0.12 eV/Å. Atoms tagged 0 stayed where the potentials put them, and those tagged 2 moved as one body. The undoped stacks' and crystalline oxides' values were calculated beforehand in the DFT code, with the same PAW files. A threshold shift is the vacuum step of a blank, which is the same stack with a layer of HfO₂, less this stack's.", "check_against_measurements": "This method missed its check: for six elements, differences between mean shifts were 0.32 V off, where 0.25 was allowed and predicting no change gives 0.44. That supports a large change's direction, and not its size. The other quantities are unchecked. No measured shift was compared for Ca. No measured shift was compared for Sn.", "limits": "There is no silicon channel, gate metal or fixed charge, and the layer was put at the interface by hand. The potentials have no explicit long-range electrostatics. PET-MAD's energies favour large dipoles more than r²SCAN's do, so it probably exaggerates differences between layers. The slab's free faces can set its gap. The melt's height is fixed by an assumed volume for each oxide, which the added thickness mostly repeats.", "note": "This is one small glass. Its step scatters from glass to glass by 0.6 to 1.2 V, depending on the layer, so only the mean of many is a prediction. A state's shares are as the DFT code divides it among the atoms, and another division would give other shares.", "zero_of_the_shifts": "The blank only adds HfO₂ to HfO₂, which should shift nothing, yet its vacuum step lies 0.26 ± 0.05 V from that of the stack with no layer, for an unknown cause. So the zero of these shifts is unsure by about that much, and those from the blank were mostly more negative than the measured ones.", "threshold_shift_of_all_cells_V": {"mean": -0.522, "standard_error": 0.074, "cells": 123, "mean_from_the_stack_with_no_layer": -0.273}, "r2SCAN": {"vacuum_step_hafnia_less_silica_eV": -1.097, "slab_gap_eV": 2.979, "highest_filled_state_shares": {"O": 0.96, "Si": 0.01, "Hf": 0.01, "Sn": 0.01, "Ca": 0.01}, "lowest_empty_state_shares": {"O": 0.58, "Si": 0.04, "Hf": 0.03, "Sn": 0.34, "Ca": 0.01}, "threshold_shift_V": -0.764, "largest_force_left_eV_per_angstrom": 0.058, "dopants": {"Ca": {"effective_coordination_number": 4.78, "oxygen_bond_angstrom": 2.339, "share_of_its_oxygens_on_Si": 0.37, "share_of_its_oxygens_on_Hf": 0.63}, "Sn": {"effective_coordination_number": 4.75, "oxygen_bond_angstrom": 2.017, "share_of_its_oxygens_on_Si": 0.47, "share_of_its_oxygens_on_Hf": 0.47}}, "Si_O_Si_bridges": 42, "oxygens_on_one_Si": 12, "O_O_bonds": 0}, "structure_from_the_learned_potentials": {"cell_angstrom": [10.5, 10.5, 29.0], "elements": "O O O O Si O Si O O O O O Si O O Si Si Si O Si Si O O O Si O Si O O Si O O O Si O O O O O Si Si O O Si O O O O O Si Si O O O O O O Si Si O Si O O O Si Si O O Si O O Si O Hf Hf O O O O O O O O O O O O Hf O O Hf Hf O O O Hf Hf O O Hf O Hf Hf O Hf Hf Hf Hf O O Hf O Hf O O O O O O O O O O Hf O O O O Hf Hf Hf Hf O O O O Hf O Hf O O Hf O O O O Sn O O Sn Ca O O O Ca O O Sn Ca O O Ca O Sn", "tags": "01001111001000010100011011110001001000001110110010001011111100011010110121211222221112211222122211121112112111222212111121112122211212222221211111111111111111111111", "positions_angstrom": [[7.958, 3.794, 7.664], [6.241, 8.71, 10.053], [5.118, 6.359, 5.364], [9.864, 5.05, 6.114], [2.96, 9.595, 9.676], [1.028, 2.793, 9.888], [4.569, 4.425, 10.141], [8.38, 4.01, 14.073], [9.252, 0.925, 7.816], [0.346, 1.408, 5.683], [3.231, 1.18, 14.808], [6.62, 9.999, 7.678], [1.799, 3.466, 8.627], [5.679, 4.941, 7.453], [5.818, 0.955, 5.505], [0.383, 6.369, 11.821], [1.825, 1.175, 6.36], [6.61, 6.411, 11.035], [1.164, 7.209, 6.571], [4.845, 2.131, 6.056], [5.746, 4.946, 5.82], [4.036, 4.085, 11.663], [5.956, 3.641, 9.702], [1.703, 10.051, 6.366], [1.024, 1.213, 10.346], [5.743, 4.117, 14.523], [8.464, 4.374, 12.488], [7.13, 5.147, 11.982], [5.318, 7.782, 7.694], [0.31, 5.913, 7.145], [3.46, 8.271, 6.019], [0.165, 1.262, 11.705], [8.858, 8.914, 8.845], [5.643, 9.071, 8.627], [3.322, 8.71, 11.074], [2.117, 8.838, 8.445], [7.311, 4.863, 5.356], [4.976, 3.59, 5.304], [1.847, 2.175, 7.648], [2.095, 8.552, 6.846], [9.181, 7.391, 9.41], [10.399, 1.962, 14.291], [8.454, 0.667, 10.38], [9.296, 1.217, 6.186], [9.704, 5.443, 12.446], [3.302, 4.015, 9.168], [4.357, 10.012, 8.945], [9.771, 6.56, 8.171], [7.852, 6.668, 10.001], [6.4, 3.652, 8.137], [5.002, 7.804, 6.094], [8.697, 2.614, 5.61], [10.349, 7.231, 10.554], [8.28, 0.032, 5.637], [0.3, 0.061, 9.47], [8.436, 0.85, 15.788], [5.198, 5.955, 10.308], [9.23, 10.479, 9.113], [9.031, 1.438, 11.718], [1.674, 5.384, 11.588], [6.719, 10.214, 6.041], [3.318, 1.574, 5.782], [5.481, 2.404, 7.566], [2.483, 3.653, 13.634], [9.34, 0.741, 14.479], [8.514, 4.124, 6.168], [2.491, 0.53, 10.338], [6.064, 8.851, 5.416], [2.863, 4.804, 12.591], [0.833, 7.462, 12.941], [1.253, 4.799, 7.878], [7.188, 4.17, 15.219], [6.292, 2.436, 21.872], [8.562, 9.635, 19.219], [7.756, 2.434, 23.265], [9.928, 9.767, 17.867], [9.992, 5.744, 17.978], [1.038, 5.936, 21.875], [1.039, 9.441, 21.872], [1.041, 2.44, 21.882], [9.014, 9.45, 21.674], [3.802, 7.69, 23.631], [4.626, 4.185, 19.933], [2.249, 2.693, 18.453], [7.713, 4.26, 19.4], [6.609, 4.182, 23.694], [3.766, 9.451, 21.676], [0.937, 0.814, 18.509], [7.326, 3.127, 16.451], [3.801, 4.188, 23.642], [5.178, 7.685, 22.166], [7.761, 5.933, 23.264], [7.673, 7.532, 19.01], [1.364, 7.689, 23.684], [9.017, 2.437, 21.683], [5.172, 0.687, 22.164], [6.879, 1.13, 16.983], [5.5, 8.135, 15.865], [7.138, 9.646, 17.747], [10.423, 0.689, 22.167], [4.944, 0.532, 20.103], [5.903, 8.03, 17.836], [3.506, 9.462, 19.557], [6.614, 7.684, 23.69], [3.812, 6.099, 19.553], [4.287, 9.788, 15.569], [7.761, 9.438, 23.261], [3.976, 2.202, 19.484], [10.079, 0.694, 20.067], [2.407, 8.922, 14.991], [2.511, 5.936, 23.261], [6.288, 9.436, 21.876], [2.509, 2.438, 23.269], [9.048, 4.188, 23.638], [5.694, 0.623, 15.474], [1.357, 0.686, 23.693], [2.12, 5.664, 18.493], [7.465, 5.669, 15.81], [3.482, 6.184, 13.29], [0.488, 7.519, 16.481], [9.048, 0.686, 23.639], [10.136, 7.651, 19.965], [5.246, 2.162, 17.964], [8.796, 5.957, 19.578], [6.606, 0.687, 23.69], [2.463, 0.668, 19.803], [3.799, 0.689, 23.638], [1.36, 4.19, 23.696], [10.426, 7.689, 22.162], [8.856, 2.586, 19.643], [0.982, 7.431, 18.486], [10.425, 4.186, 22.17], [4.96, 6.199, 17.926], [9.016, 5.939, 21.678], [9.053, 7.69, 23.631], [3.768, 5.934, 21.678], [2.51, 9.441, 23.259], [3.766, 2.441, 21.684], [5.173, 4.183, 22.169], [1.226, 0.839, 16.492], [6.29, 5.932, 21.879], [0.858, 4.08, 18.097], [5.011, 7.844, 19.919], [10.081, 9.787, 14.517], [8.686, 3.031, 11.629], [1.81, 9.32, 18.099], [2.687, 8.061, 13.154], [7.734, 1.087, 19.027], [10.297, 4.219, 20.063], [0.728, 9.422, 16.051], [9.82, 5.771, 15.622], [8.458, 0.789, 13.076], [4.444, 8.91, 13.558], [5.501, 0.676, 12.081], [4.841, 2.182, 13.567], [6.308, 7.5, 12.236], [2.494, 7.688, 19.867], [5.436, 9.319, 11.791], [6.022, 4.261, 17.914], [4.39, 9.462, 17.693], [10.112, 2.444, 18.115], [5.662, 6.505, 14.307], [0.976, 3.988, 16.102], [1.65, 2.353, 15.054]]}, "structure_after_r2SCAN": {"cell_angstrom": [10.5, 10.5, 29.0], "elements": "O O O O Si O Si O O O O O Si O O Si Si Si O Si Si O O O Si O Si O O Si O O O Si O O O O O Si Si O O Si O O O O O Si Si O O O O O O Si Si O Si O O O Si Si O O Si O O Si O Hf Hf O O O O O O O O O O O O Hf O O Hf Hf O O O Hf Hf O O Hf O Hf Hf O Hf Hf Hf Hf O O Hf O Hf O O O O O O O O O O Hf O O O O Hf Hf Hf Hf O O O O Hf O Hf O O Hf O O O O Sn O O Sn Ca O O O Ca O O Sn Ca O O Ca O Sn", "tags": "01001111001000010100011011110001001000001110110010001011111100011010110121211222221112211222122211121112112111222212111121112122211212222221211111111111111111111111", "positions_angstrom": [[7.958, 3.794, 7.664], [6.237, 8.707, 10.049], [5.118, 6.359, 5.364], [9.864, 5.05, 6.114], [2.949, 9.604, 9.66], [1.02, 2.788, 9.877], [4.55, 4.429, 10.111], [8.215, 3.903, 13.925], [9.252, 0.925, 7.816], [0.346, 1.408, 5.683], [3.073, 1.216, 14.634], [6.62, 9.999, 7.678], [1.799, 3.466, 8.627], [5.679, 4.941, 7.453], [5.818, 0.955, 5.505], [0.304, 6.343, 11.791], [1.825, 1.175, 6.36], [6.559, 6.432, 10.968], [1.164, 7.209, 6.571], [4.845, 2.131, 6.056], [5.746, 4.946, 5.82], [3.977, 4.088, 11.612], [5.944, 3.651, 9.696], [1.703, 10.051, 6.366], [1.007, 1.206, 10.324], [5.582, 4.148, 14.432], [8.39, 4.354, 12.382], [7.08, 5.149, 11.875], [5.318, 7.782, 7.694], [0.31, 5.913, 7.145], [3.46, 8.271, 6.019], [0.105, 1.244, 11.656], [8.858, 8.914, 8.845], [5.643, 9.071, 8.627], [3.257, 8.681, 11.021], [2.117, 8.838, 8.445], [7.311, 4.863, 5.356], [4.976, 3.59, 5.304], [1.847, 2.175, 7.648], [2.095, 8.552, 6.846], [9.132, 7.384, 9.384], [10.232, 2.012, 14.13], [8.41, 0.676, 10.304], [9.296, 1.217, 6.186], [9.638, 5.422, 12.456], [3.302, 4.008, 9.128], [4.357, 10.012, 8.945], [9.771, 6.56, 8.171], [7.781, 6.658, 9.903], [6.4, 3.652, 8.137], [5.002, 7.804, 6.094], [8.697, 2.614, 5.61], [10.244, 7.236, 10.568], [8.28, 0.032, 5.637], [0.296, 0.046, 9.448], [8.275, 0.881, 15.637], [5.137, 5.972, 10.262], [9.228, 10.469, 9.094], [8.977, 1.472, 11.621], [1.59, 5.381, 11.477], [6.719, 10.214, 6.041], [3.318, 1.574, 5.782], [5.481, 2.404, 7.566], [2.342, 3.682, 13.516], [9.181, 0.79, 14.335], [8.514, 4.124, 6.168], [2.479, 0.538, 10.319], [6.064, 8.851, 5.416], [2.78, 4.82, 12.494], [0.77, 7.406, 12.923], [1.253, 4.799, 7.878], [7.056, 4.174, 15.069], [6.042, 2.467, 21.621], [8.375, 9.661, 18.998], [7.507, 2.464, 23.014], [9.729, 9.779, 17.632], [9.8, 5.789, 17.732], [0.789, 5.967, 21.625], [0.789, 9.472, 21.621], [0.792, 2.47, 21.631], [8.765, 9.48, 21.424], [3.553, 7.721, 23.38], [4.394, 4.209, 19.681], [2.017, 2.716, 18.228], [7.488, 4.307, 19.127], [6.359, 4.212, 23.443], [3.516, 9.481, 21.425], [0.705, 0.846, 18.28], [7.171, 3.149, 16.318], [3.551, 4.219, 23.391], [4.929, 7.715, 21.915], [7.511, 5.964, 23.013], [7.457, 7.561, 18.809], [1.114, 7.72, 23.433], [8.767, 2.468, 21.432], [4.923, 0.717, 21.913], [6.682, 1.151, 16.786], [5.327, 8.172, 15.723], [6.955, 9.672, 17.535], [10.173, 0.72, 21.916], [4.706, 0.562, 19.854], [5.706, 8.08, 17.681], [3.263, 9.496, 19.322], [6.364, 7.715, 23.439], [3.591, 6.124, 19.307], [4.116, 9.83, 15.422], [7.512, 9.469, 23.01], [3.741, 2.23, 19.24], [9.836, 0.712, 19.819], [2.262, 8.982, 14.789], [2.261, 5.967, 23.01], [6.038, 9.466, 21.625], [2.26, 2.468, 23.019], [8.799, 4.219, 23.387], [5.536, 0.645, 15.247], [1.107, 0.717, 23.442], [1.918, 5.669, 18.256], [7.382, 5.688, 15.582], [3.39, 6.198, 13.18], [0.35, 7.529, 16.231], [8.798, 0.716, 23.388], [9.919, 7.68, 19.716], [4.992, 2.187, 17.705], [8.585, 5.982, 19.327], [6.356, 0.717, 23.439], [2.22, 0.693, 19.573], [3.549, 0.72, 23.387], [1.111, 4.221, 23.445], [10.176, 7.72, 21.912], [8.612, 2.63, 19.392], [0.778, 7.434, 18.246], [10.175, 4.217, 21.919], [4.757, 6.238, 17.697], [8.766, 5.97, 21.428], [8.803, 7.721, 23.381], [3.519, 5.965, 21.427], [2.26, 9.472, 23.009], [3.516, 2.472, 21.433], [4.923, 4.214, 21.918], [1.043, 0.86, 16.273], [6.04, 5.963, 21.628], [0.636, 4.104, 17.872], [4.777, 7.883, 19.688], [9.91, 9.829, 14.318], [8.678, 3.068, 11.46], [1.617, 9.333, 17.852], [2.613, 8.072, 13.006], [7.504, 1.12, 18.809], [10.057, 4.253, 19.814], [0.559, 9.435, 15.841], [9.715, 5.794, 15.337], [8.297, 0.856, 12.939], [4.365, 8.897, 13.454], [5.408, 0.695, 11.963], [4.731, 2.197, 13.461], [6.289, 7.5, 12.194], [2.27, 7.706, 19.624], [5.438, 9.333, 11.777], [5.763, 4.28, 17.668], [4.207, 9.545, 17.496], [9.891, 2.468, 17.882], [5.549, 6.529, 14.233], [0.8, 4.019, 15.892], [1.489, 2.377, 14.881]]}, "run_times": ["melt and quench of 2 cells with the learned potential PET-MAD, 64 runs (164 atoms): 2,916 to 5,098 s each on 4 vCPUs (AMD EPYC, Intel Xeon).", "r²SCAN relaxation, 128 runs (164 atoms): 119 to 1,020 s each on 16 vCPUs (AMD EPYC, Intel Xeon).", "HSE06 single point, 2 runs (164 atoms): 821 to 843 s each on 16 vCPUs (Intel Xeon)."]}